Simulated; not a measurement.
{"material": "amorphous SiO₂/largely crystalline HfO₂ with an oxide layer of 50% Pr and 50% Zr", "family": "dipole layers between amorphous silica and largely crystalline hafnia", "design": {"dopant": "Zr", "codopant": "Pr", "share": 50}, "added_cations_1e14_per_cm2": {"Pr": 3.63, "Zr": 3.63}, "method": "Learned potentials made this structure. NEP89 quenched the two films, and PET-MAD relaxed them, and then, with every mass set to 25 u, melted the middle of the stack at 5000 K, held it at 3200 K for 4.5 ps, cooled it to 1400 K in 9 ps and then to 100 K, and relaxed it. r²SCAN in our DFT code at 500 eV (PAW, Γ point, dipole correction) then relaxed it for up to 12 steps, towards 0.12 eV/Å. Atoms tagged 0 stayed where the potentials put them, and those tagged 2 moved as one body. The undoped stacks' and crystalline oxides' values were calculated beforehand in our DFT code, with the same PAW files. A threshold shift is the vacuum step of a blank, which is the same stack with a layer of HfO₂, less this stack's. The learned potential is poor for open 4f shells, so it melted La in place of Pr, and only the DFT relaxation tells the two apart. There Pr is trivalent, with its 4f electrons held in the core, so their levels are left out of the gap.", "check_against_measurements": "This method missed its check: for six elements, differences between mean shifts were 0.32 V off, where 0.25 was allowed and predicting no change gives 0.44. That supports a large change's direction, and not its size. The other quantities are unchecked. No measured shift was compared for Pr. No measured shift was compared for Zr.", "limits": "There is no silicon channel, gate metal or fixed charge, and the layer was put at the interface by hand. The potentials have no explicit long-range electrostatics. PET-MAD's energies favour large dipoles more than r²SCAN's do, so it probably exaggerates differences between layers. The slab's free faces can set its gap. The melt's height is fixed by an assumed volume for each oxide, which the added thickness mostly repeats.", "note": "This is one small glass. Its step scatters from glass to glass by 0.6 to 1.2 V, depending on the layer, so only the mean of many is a prediction. A state's shares are as our DFT code divides it among the atoms, and another division would give other shares.", "caution": "Some of these results are doubtful; see the notes after them.", "zero_of_the_shifts": "The blank only adds HfO₂ to HfO₂, which should shift nothing, yet its vacuum step lies 0.26 ± 0.05 V from that of the stack with no layer, for an unknown cause. So the zero of these shifts is unsure by about that much, and those from the blank were mostly more negative than the measured ones.", "threshold_shift_of_all_cells_V": {"mean": -0.477, "standard_error": 0.066, "cells": 127, "mean_from_the_stack_with_no_layer": -0.214}, "r2SCAN": {"vacuum_step_hafnia_less_silica_eV": -2.781, "slab_gap_eV": 2.831, "highest_filled_state_shares": {"Si": 0.01, "O": 0.92, "Hf": 0.0, "Pr": 0.07, "Zr": 0.0}, "lowest_empty_state_shares": {"Si": 0.0, "O": 0.41, "Hf": 0.59, "Pr": 0.0, "Zr": 0.0}, "threshold_shift_V": 1.389, "largest_force_left_eV_per_angstrom": 0.071, "dopants": {"Pr": {"effective_coordination_number": 4.75, "oxygen_bond_angstrom": 2.353, "share_of_its_oxygens_on_Si": 0.4, "share_of_its_oxygens_on_Hf": 0.47}, "Zr": {"effective_coordination_number": 4.9, "oxygen_bond_angstrom": 2.064, "share_of_its_oxygens_on_Si": 0.3, "share_of_its_oxygens_on_Hf": 0.7}}, "Si_O_Si_bridges": 42, "oxygens_on_one_Si": 12, "O_O_bonds": 0}, "structure_from_the_learned_potentials": {"cell_angstrom": [10.5, 10.5, 29.0], "elements": "Si O O O O O O O O O Si Si O Si O O O O O Si O O Si Si Si O O Si O O O O O Si Si Si Si O O O Si O Si O O Si O Si O O O O O O O Si Si O O Si O Si Si O O Si O O O O O Si Hf Hf O Hf Hf O O O Hf O Hf O O O O O O O O O O O Hf Hf O O O O O O O O O O O Hf O O O Hf O Hf Hf O Hf O O Hf O Hf Hf O O Hf O O Hf O O Hf Hf O Hf O O O Hf O Hf O O Hf Pr O O Zr O Pr O O O O Zr O O Pr Zr O O Pr O Zr O O", "tags": "0100100000001111101000011001101000111101010101101010101100100110000111101112121222122222222111221122211212211212121112121222111221112121111212211111111111111111111111", "positions_angstrom": [[1.001, 0.464, 6.066], [7.11, 4.52, 12.089], [0.733, 9.462, 5.44], [10.414, 1.648, 5.725], [0.01, 7.633, 11.79], [9.079, 9.995, 8.404], [3.467, 5.588, 7.279], [7.79, 6.24, 5.078], [2.524, 7.428, 5.453], [0.857, 7.606, 7.391], [3.625, 1.691, 6.53], [9.263, 5.832, 5.661], [0.041, 1.066, 10.067], [6.584, 1.303, 16.266], [0.208, 2.196, 12.565], [8.888, 5.008, 17.629], [8.342, 5.248, 14.417], [1.061, 4.887, 7.628], [4.616, 2.041, 18.673], [0.24, 6.236, 8.021], [2.949, 3.075, 7.017], [9.174, 3.035, 7.758], [0.988, 7.881, 5.789], [7.47, 4.102, 13.635], [3.521, 2.882, 10.499], [4.939, 6.402, 5.13], [7.831, 2.153, 5.7], [0.895, 1.253, 11.444], [0.167, 6.343, 9.591], [4.55, 7.909, 7.21], [4.692, 1.933, 9.866], [6.599, 3.22, 7.758], [0.977, 0.293, 7.672], [2.572, 4.368, 7.891], [8.17, 4.359, 10.886], [0.091, 10.36, 8.967], [0.205, 6.1, 11.193], [7.244, 9.069, 10.262], [10.41, 6.859, 5.068], [5.304, 8.047, 12.018], [3.802, 6.824, 6.245], [8.16, 2.793, 10.259], [9.294, 2.764, 6.134], [7.824, 4.924, 9.386], [5.089, 1.95, 5.862], [5.697, 8.534, 10.553], [2.929, 3.97, 9.408], [7.906, 3.385, 8.735], [2.558, 8.179, 11.768], [3.947, 0.714, 7.763], [7.202, 0.168, 15.268], [9.305, 6.053, 7.285], [0.807, 9.146, 9.78], [6.349, 5.993, 7.24], [4.061, 3.778, 11.714], [9.812, 2.15, 13.934], [7.565, 9.588, 8.734], [6.233, 4.165, 5.303], [1.08, 10.249, 12.115], [6.339, 5.727, 5.633], [6.504, 0.295, 8.508], [4.958, 0.552, 9.038], [1.125, 8.768, 11.349], [2.498, 0.951, 5.618], [7.126, 8.416, 7.715], [6.422, 2.822, 6.171], [9.533, 4.225, 5.409], [9.501, 5.047, 11.491], [5.546, 7.246, 9.527], [2.319, 1.911, 11.043], [4.703, 9.75, 9.995], [5.906, 7.376, 7.945], [1.672, 3.664, 19.5], [8.411, 1.472, 20.284], [10.421, 9.911, 20.235], [8.807, 7.037, 23.503], [9.048, 6.452, 15.792], [1.803, 8.291, 21.918], [3.615, 6.834, 20.467], [1.806, 0.317, 22.113], [3.556, 9.703, 22.402], [5.305, 8.291, 21.92], [3.536, 8.586, 16.874], [0.059, 5.887, 23.926], [3.555, 3.08, 23.873], [8.806, 5.565, 22.117], [0.056, 8.327, 23.875], [5.304, 3.041, 21.917], [7.052, 3.079, 23.873], [7.055, 8.33, 23.878], [3.557, 0.64, 23.927], [8.534, 8.979, 17.86], [6.568, 1.791, 19.997], [2.022, 8.375, 18.545], [3.556, 4.452, 22.402], [0.056, 9.702, 22.405], [3.66, 3.831, 16.913], [6.034, 4.026, 14.357], [0.056, 3.079, 23.871], [7.055, 0.64, 23.932], [1.806, 3.042, 21.917], [0.437, 6.046, 16.061], [10.439, 4.358, 20.308], [3.556, 5.89, 23.929], [3.506, 4.066, 20.323], [8.805, 8.292, 21.92], [5.308, 0.316, 22.113], [1.73, 10.328, 19.179], [6.45, 0.263, 17.585], [5.305, 5.566, 22.114], [7.506, 7.007, 19.872], [7.055, 9.702, 22.407], [2.472, 1.436, 15.275], [1.807, 7.037, 23.5], [5.35, 3.517, 19.747], [1.134, 3.428, 17.445], [5.225, 0.171, 19.23], [8.805, 0.315, 22.118], [7.157, 6.95, 16.41], [5.306, 1.787, 23.5], [9.412, 2.14, 18.814], [8.806, 1.788, 23.502], [5.305, 7.037, 23.503], [7.054, 5.89, 23.927], [4.512, 0.856, 12.882], [5.406, 7.046, 19.78], [3.572, 6.602, 16.891], [0.056, 0.64, 23.927], [1.807, 1.789, 23.5], [5.486, 5.316, 18.75], [10.135, 7.005, 19.797], [1.77, 7.012, 19.904], [7.054, 4.453, 22.402], [2.046, 1.762, 19.113], [0.057, 4.453, 22.401], [3.55, 10.036, 20.306], [7.267, 4.291, 20.329], [5.087, 8.779, 15.67], [8.828, 8.606, 19.694], [1.808, 5.567, 22.11], [8.795, 5.426, 19.606], [3.552, 8.33, 23.872], [8.805, 3.041, 21.918], [2.186, 5.209, 16.415], [3.986, 2.695, 13.905], [1.857, 5.506, 18.663], [7.329, 9.969, 20.273], [7.081, 9.029, 16.425], [5.09, 1.803, 15.943], [3.593, 6.02, 12.304], [7.658, 2.494, 16.586], [9.972, 0.65, 14.532], [3.167, 5.178, 14.594], [3.528, 10.448, 17.79], [3.072, 1.893, 17.035], [1.572, 5.479, 11.701], [0.717, 0.032, 17.4], [5.482, 5.261, 16.285], [9.564, 3.142, 17.018], [5.268, 8.544, 18.515], [9.293, 8.404, 15.412], [3.92, 9.486, 13.437], [2.172, 8.932, 15.406], [0.337, 9.779, 15.64], [10.268, 3.117, 15.156], [8.318, 2.704, 13.542]]}, "structure_after_r2SCAN": {"cell_angstrom": [10.5, 10.5, 29.0], "elements": "Si O O O O O O O O O Si Si O Si O O O O O Si O O Si Si Si O O Si O O O O O Si Si Si Si O O O Si O Si O O Si O Si O O O O O O O Si Si O O Si O Si Si O O Si O O O O O Si Hf Hf O Hf Hf O O O Hf O Hf O O O O O O O O O O O Hf Hf O O O O O O O O O O O Hf O O O Hf O Hf Hf O Hf O O Hf O Hf Hf O O Hf O O Hf O O Hf Hf O Hf O O O Hf O Hf O O Hf Pr O O Zr O Pr O O O O Zr O O Pr Zr O O Pr O Zr O O", "tags": "0100100000001111101000011001101000111101010101101010101100100110000111101112121222122222222111221122211212211212121112121222111221112121111212211111111111111111111111", "positions_angstrom": [[1.001, 0.464, 6.066], [7.022, 4.689, 11.968], [0.733, 9.462, 5.44], [10.414, 1.648, 5.725], [-0.014, 7.69, 11.8], [9.079, 9.995, 8.404], [3.467, 5.588, 7.279], [7.79, 6.24, 5.078], [2.524, 7.428, 5.453], [0.857, 7.606, 7.391], [3.625, 1.691, 6.53], [9.263, 5.832, 5.661], [0.021, 1.107, 10.02], [6.588, 1.479, 16.072], [0.145, 2.316, 12.428], [8.952, 5.222, 17.404], [8.291, 5.461, 14.238], [1.061, 4.887, 7.628], [4.644, 2.227, 18.48], [0.24, 6.236, 8.021], [2.949, 3.075, 7.017], [9.174, 3.035, 7.758], [0.988, 7.881, 5.789], [7.419, 4.293, 13.505], [3.521, 2.893, 10.47], [4.939, 6.402, 5.13], [7.831, 2.153, 5.7], [0.864, 1.313, 11.39], [0.169, 6.386, 9.591], [4.55, 7.909, 7.21], [4.693, 1.954, 9.841], [6.599, 3.22, 7.758], [0.977, 0.293, 7.672], [2.572, 4.368, 7.891], [8.141, 4.443, 10.828], [0.082, 10.376, 8.95], [0.177, 6.152, 11.191], [7.252, 9.069, 10.265], [10.41, 6.859, 5.068], [5.305, 8.069, 12.013], [3.802, 6.824, 6.245], [8.131, 2.847, 10.279], [9.294, 2.764, 6.134], [7.842, 4.956, 9.312], [5.089, 1.95, 5.862], [5.708, 8.551, 10.539], [2.902, 3.982, 9.41], [7.906, 3.385, 8.735], [2.539, 8.272, 11.755], [3.947, 0.714, 7.763], [7.175, 0.376, 15.024], [9.305, 6.053, 7.285], [0.804, 9.183, 9.784], [6.349, 5.993, 7.24], [4.068, 3.846, 11.642], [9.769, 2.386, 13.791], [7.565, 9.588, 8.734], [6.233, 4.165, 5.303], [1.006, 10.318, 12.118], [6.339, 5.727, 5.633], [6.504, 0.295, 8.508], [4.961, 0.564, 9.031], [1.087, 8.83, 11.352], [2.498, 0.951, 5.618], [7.126, 8.416, 7.715], [6.422, 2.822, 6.171], [9.533, 4.225, 5.409], [9.452, 5.122, 11.48], [5.537, 7.254, 9.534], [2.316, 1.929, 11.028], [4.707, 9.767, 10.007], [5.906, 7.376, 7.945], [1.672, 3.881, 19.261], [8.452, 1.648, 20.031], [10.39, 10.173, 20.006], [8.808, 7.253, 23.261], [9.069, 6.642, 15.575], [1.804, 8.508, 21.676], [3.626, 7.024, 20.265], [1.807, 0.533, 21.871], [3.557, 9.92, 22.16], [5.306, 8.508, 21.678], [3.546, 8.828, 16.663], [0.06, 6.104, 23.684], [3.557, 3.297, 23.631], [8.807, 5.781, 21.874], [0.057, 8.543, 23.633], [5.305, 3.257, 21.675], [7.053, 3.296, 23.63], [7.056, 8.546, 23.636], [3.558, 0.857, 23.685], [8.556, 9.244, 17.636], [6.626, 2.032, 19.765], [2.054, 8.598, 18.351], [3.557, 4.668, 22.16], [0.057, 9.918, 22.162], [3.686, 4.079, 16.755], [6.013, 4.192, 14.275], [0.058, 3.295, 23.629], [7.056, 0.856, 23.689], [1.807, 3.258, 21.675], [0.488, 6.361, 15.822], [10.451, 4.593, 20.082], [3.558, 6.106, 23.687], [3.518, 4.272, 20.082], [8.806, 8.508, 21.678], [5.309, 0.532, 21.87], [1.735, 10.553, 18.958], [6.458, 0.413, 17.366], [5.306, 5.782, 21.871], [7.512, 7.23, 19.624], [7.056, 9.919, 22.164], [2.421, 1.752, 15.103], [1.808, 7.253, 23.258], [5.359, 3.739, 19.476], [1.132, 3.667, 17.222], [5.252, 0.368, 19.015], [8.806, 0.532, 21.875], [7.217, 7.151, 16.258], [5.308, 2.003, 23.258], [9.494, 2.378, 18.629], [8.807, 2.004, 23.26], [5.306, 7.254, 23.26], [7.055, 6.107, 23.684], [4.568, 0.986, 12.736], [5.407, 7.232, 19.529], [3.482, 6.856, 16.716], [0.058, 0.856, 23.685], [1.808, 2.005, 23.258], [5.496, 5.536, 18.463], [10.144, 7.228, 19.562], [1.786, 7.221, 19.671], [7.055, 4.669, 22.16], [2.061, 1.982, 18.869], [0.058, 4.669, 22.159], [3.557, 10.26, 20.089], [7.257, 4.55, 20.094], [5.114, 8.868, 15.445], [8.832, 8.812, 19.448], [1.81, 5.783, 21.868], [8.804, 5.644, 19.366], [3.553, 8.547, 23.63], [8.806, 3.258, 21.676], [2.176, 5.413, 16.196], [4.07, 2.806, 13.771], [1.859, 5.719, 18.438], [7.321, 10.166, 20.041], [7.154, 9.218, 16.15], [5.084, 1.964, 15.792], [3.594, 6.094, 12.142], [7.678, 2.643, 16.426], [9.902, 0.94, 14.518], [3.303, 5.453, 14.437], [3.529, 10.671, 17.585], [3.106, 2.14, 16.841], [1.52, 5.516, 11.73], [0.711, 0.184, 17.198], [5.384, 5.658, 15.99], [9.574, 3.338, 16.793], [5.227, 8.737, 18.305], [9.243, 8.628, 15.206], [3.937, 9.576, 13.276], [2.223, 9.219, 15.184], [0.335, 9.978, 15.425], [10.254, 3.44, 14.93], [8.263, 2.898, 13.41]]}, "notes_on_the_results": {"known_limit": "Where our DFT code holds a lanthanide's 4f shell in the core, it uses pslibrary's PAW files with an added f projector. That projector was set by agreement with VASP, so a repeat in VASP isn't wholly independent. "}, "run_times": ["melt and quench of 2 cells with the learned potential PET-MAD, 64 runs (166 atoms): 2,256 to 5,454 s each on 4 vCPUs (AMD EPYC, Intel Xeon).", "r²SCAN relaxation in our DFT code, 128 runs (166 atoms): 138 to 1,035 s each on 16 vCPUs (AMD EPYC, Intel Xeon).", "HSE06 single point in our DFT code, 4 runs (166 atoms): 427 to 1,024 s each on 16 vCPUs (AMD EPYC, Intel Xeon)."]}